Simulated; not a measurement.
{"defect": "a dangling bond on Si, backed by two Si and one Ge", "passivant": "H", "place": "0.6 Å into the Si₀.₅Ge₀.₅ from interface 4, the lower (001) face of Si₀.₅Ge₀.₅ under SiO₂", "stack": "HfO₂/SiO₂ on Si₀.₅Ge₀.₅(001)", "series": ["one dangling bond's passivants (at H116, a dangling bond on Si, backed by two Si and one Ge) in a stack of HfO₂/SiO₂ on Si₀.₅Ge₀.₅(001), by the passivant", "H on the dangling bonds in a stack of HfO₂/SiO₂ on Si₀.₅Ge₀.₅(001)", "H, at the dangling bond that H116 leaves in a stack of HfO₂/SiO₂ on Si(001), and in stacks of the same bonding, by the channel's share of Ge"], "model": "The clean cell has 289 atoms and is 10.9 × 10.9 Å in the plane. It repeats 16 Å of Si₀.₅Ge₀.₅, 6 Å of amorphous SiO₂, 10 Å of amorphous HfO₂ and 6 Å of amorphous SiO₂, with no vacuum. The cell is a periodic stack of 16 Å of Si₀.₅Ge₀.₅(001), at Si's r²SCAN lattice in the plane, and 10 Å of amorphous HfO₂, of about 9.5 g/cm³, with 6 Å of amorphous SiO₂ between them on each side. The alloy is ordered, and its outermost plane on each face is all Si. The channel's two faces have 24 Si–O and 4 Si–H bonds, and 2 Si–Si between their own atoms. The film has just enough oxygen to close every shell. The learned potentials NEP89 and PET-MAD melted the film and cooled it over about 160 ps, with restraints that kept the faces' chosen bonds, the layers and a small dipole, and kept it from crystallising. It was chosen from several such quenches for a clean gap and a weak field in the channel, in r²SCAN, as HfO₂/SiO₂ on Si(001), whose elements were then changed. r²SCAN made and undid 12 defects in it, to let it settle, and relaxed its atoms and its period. A real interface has many local structures, and this is only one model.", "method": "Plane-wave PAW DFT in our DFT code, with waves that fade out about a cutoff of 510 eV and end at 561, the one k-point (¼, ¼, ¼) and 0.01 eV of Gaussian smearing. The meta-GGA r²SCAN and the screened hybrid HSE06 each relaxed all the atoms, at a fixed lattice. The learned potential PET-MAD, which knows no charge, relaxed 11 starts of the bare defect and 13 with the passivant, and proposed their forms. Rough neutral single points, and then the relaxed states' orbitals, suggested which charges could be stable with the Fermi level between about -1.6 and 2.5 eV on HSE06's scale below. No charge past ±4 was tried, nor past ±2 in a cell that differs from the clean one only by an O atom or an added H. r²SCAN relaxed the likeliest forms, and any that were built by rule, with the charge +1, 0 or −1 when bare and 0 with the passivant. In each charge that the passivated one held, it also relaxed any new form among the lowest two that another learned potential found from those forms and 32 or more distortions. HSE06 relaxed the lowest of them, and further starts. Each charge's lowest state was then solved again with a free spin and a search for lower electronic states. A charge counts only if it stays at the defect, and its periodic images are removed by this study's own solution of Komsa and Pasquarello's model for layered dielectrics. The single points are only of the charges that HSE06 holds. So small a cell can't show a shallow level. A layer's band edges are calculated apart, in the same functional on a k-mesh, and lined up by the potential at its inner atoms. They are the bulk material's, and lack a thin layer's confinement, though a monolayer's are those of the lone sheet. A crystal's have r²SCAN's shift from spin–orbit coupling, which nothing else has, and a glass's lie in the tails of its bands. No energy has vibrations or temperature.", "known_errors": "Against 10 measured activation energies of H₂'s reaction with dangling bonds and of the H's loss, with zero-point terms, HSE06 was 0.35 eV off on average (16% of their size). That missed our marks, but beat predicting no change between like cases. The others' mean misses were: HISS 0.36 eV (17%), r²SCAN 0.39 eV (18%). At the Si and Ge of a channel, its barriers counted from H₂ in the gas were on average 0.33 eV too low (21%), and its energies to free an H atom 0.48 eV too high (18%). Some of the measured barriers count from H₂ dissolved in the oxide, which could move that first error by 0.1 eV (6%) either way. Those are all in Si, SiGe, SiC or SiO₂, and no other material's, passivant's or step's energy was checked. r²SCAN's anharmonic X–H stretches were on average 2.6% from 12 measured ones, some of them on free surfaces. That failed our check, as it did no better between like cases than predicting no change. Against 10 measured levels of dangling bonds at Si and SiC under SiO₂, HSE06 was 0.58 eV off on average (28% of the gap). That failed our check, as it did no better between like cases than predicting no change. On Si its +1/0 levels were on average 0.31 eV too low (28%), and its 0/−1 levels 0.13 eV too high (12%). On SiC those of a C adatom over a second-layer C, which may not be the measured centre, were 2.01 eV too high (62%). Against 46 measured levels of main-group defects in bulk crystals, placed in the middle of such stacks' channels, HSE06 gave a value for 43, and was 0.13 eV off on average (7% of the gap). That missed our marks, but beat predicting no change between like cases. Against 24 measured levels of transition metals placed likewise, HSE06 was 0.18 eV off on average (13% of the gap). That passed our check. Against 9 measured levels in insulators, which are less surely assigned, HSE06 gave a value for 7, and was 0.54 eV off on average (8% of the insulator's calculated gap), mostly too low. That missed our marks, but beat predicting no change between like cases. Against 36 measured valence offsets at insulators, HSE06 was 0.73 eV off on average (36% of their size), mostly too low. That missed our marks, but beat predicting no change between like cases. HSE06's isotropic hyperfine couplings were a median of 22% from 9 measured ones. That missed our marks, but beat predicting no change between like cases. This stack's HSE06 barrier for holes from amorphous HfO₂ into amorphous SiO₂, as a mean over its interfaces, is 0.54 eV (53%) under the median of 2 laboratories' measurements. This stack's HSE06 barrier for electrons from Si₀.₅Ge₀.₅ into amorphous SiO₂, as a mean over its interfaces, is 0.75 eV (24%) under one laboratory's measurement. A 4×4 k-mesh moved r²SCAN's formation energies of seven defects by up to 0.03 eV (about 1%) in a stack on Si that is 12 Å wide, and a Si vacancy's by 0.18 eV (about 5%) in one of 11 Å. The search for forms had one round unless the method says two, and it can miss a lower one, above all in a glass. After one round, a harder search put some charge over 0.1 eV lower in r²SCAN in 18 of 70 random defects, by 0.55 eV on average (19% of those formation energies) and up to 1.3. After two, a third round did so in 8 of 50 others, by 0.47 eV on average (23% of those formation energies) and up to 1.0. A state with fewer than two unpaired electrons had our DFT code's light search for lower electronic states, and its standard one lowered none of 180 such states. In 139 defects, VASP's r²SCAN levels on the same structures differed by 0.02 eV on average (0.8% of the first layer's HSE06 gap). In 73 cases drawn at random, a wider search from another seed found a passivated form over 0.1 eV lower in r²SCAN for 21, by up to 3.44 eV (74% of its binding energy). In 69 cases, VASP's r²SCAN binding energy on the same structures differed by 0.03 eV on average (0.5%).", "notes": ["The passivated site is the clean stack's own, which was built round this H.", "In each charge the search preferred forms in which the passivant stays as a cap on that atom. One with other bonds can be lower.", "The lone interstitial: In HSE06's charge +1 it brings the new bonds Si47–H290 and Si52–H290. In HSE06's charge −1 it brings the new bond Si58–H290.", "Bare: At a level outside the gap of Si₀.₅Ge₀.₅, one of the two charges would in time give its carrier to those bands. It stays at the defect here, since this thin cell's gap is wider or its own atoms hold it.", "With the passivant: No other charge was run, as no form had an orbital at the defect that could take one in that range. This cell can't show a shallow level.", "With the passivant: The defect may have further levels in its own layer's wider gap, since a charge whose orbital lies in the bands of Si₀.₅Ge₀.₅ can't be kept on it here."], "conventions": "Edges, levels and orbitals count from each functional's own valence edge of Si₀.₅Ge₀.₅, where that layer comes nearest to the bare defect, though a lone interstitial inside that layer counts from the edge at its own place. A built-in field makes that edge vary with depth, which moves any energy that changes the charge. A binding energy is what it takes to remove the passivant, and a reaction energy is negative where passivation gives energy off. An energy at an edge or at mid-gap has the Fermi level there in Si₀.₅Ge₀.₅, and each defect in its lowest held charge. Atoms keep their numbers in the clean stack, added ones follow those, and z runs across the layers. Each near atom is at its periodic image nearest the defect, so a bond may cross the cell's edge. An IAO charge is an atom's charge in our DFT code's intrinsic atomic orbitals.", "band_edges_eV": {"HSE06": {"Si₀.₅Ge₀.₅": {"valence": 0.0, "conduction": 0.74}, "amorphous HfO₂": {"valence": -3.73, "conduction": 1.82}, "amorphous SiO₂": {"valence": -4.29, "conduction": 3.18}}, "HISS": {"Si₀.₅Ge₀.₅": {"valence": 0.0, "conduction": 0.98}, "amorphous HfO₂": {"valence": -4.19, "conduction": 2.17}, "amorphous SiO₂": {"valence": -4.85, "conduction": 3.7}}, "TASK": {"Si₀.₅Ge₀.₅": {"valence": 0.0, "conduction": 0.72}, "amorphous HfO₂": {"valence": -3.48, "conduction": 1.83}, "amorphous SiO₂": {"valence": -4.07, "conduction": 4.43}}, "r²SCAN": {"Si₀.₅Ge₀.₅": {"valence": 0.0, "conduction": 0.42}, "amorphous HfO₂": {"valence": -3.21, "conduction": 1.24}, "amorphous SiO₂": {"valence": -3.66, "conduction": 2.7}}, "G₀W₀ from HSE06, in the bulk crystal, on HSE06's scale, with no like correction to the defect's levels": {"known_error": "G₀W₀'s edges aren't shown to be better than the hybrids'. It has no vertex terms or vibrations, its gap of Si is 1.41 eV, or 26% over the 1.12 measured at room temperature, and a start from r²SCAN made seven crystals' gaps 6 to 15% narrower.", "Si₀.₅Ge₀.₅": {"valence": -0.55, "conduction": 0.43}}}, "binding_energy_eV": {"against a free H atom": {"with both in charge 0": {"HSE06": 3.3, "HISS": 3.38, "r²SCAN": 3.32}, "at the valence edge": {"HSE06": 3.3, "HISS": 3.38, "r²SCAN": 3.32}, "at mid-gap": {"HSE06": 3.22, "HISS": 3.38, "r²SCAN": 3.2}, "at the conduction edge": {"HSE06": 2.85, "HISS": 2.99, "r²SCAN": 2.99}}, "against interstitial H, as found at one place 6.7 Å into the Si₀.₅Ge₀.₅": {"at the valence edge, where HSE06 gives that the charge +1": {"HSE06": 2.31, "r²SCAN": 2.42}, "at mid-gap, where HSE06 gives that the charge −1": {"HSE06": 2.35, "r²SCAN": 2.19}, "at the conduction edge, where HSE06 gives that the charge −1": {"HSE06": 1.61, "r²SCAN": 1.77}}}, "reaction_energy_at_mid-gap_eV": {"exchanging atoms with H₂ molecules": {"HSE06": -0.96, "HISS": -1.12, "r²SCAN": -0.86}}, "effect on the gap of Si₀.₅Ge₀.₅": {"bare, it has a deep level in the gap; with the passivant, it is neutral across the gap": ["HSE06", "HISS", "r²SCAN"]}, "lowest_held_charges_as_the_Fermi_level_rises_through_that_gap": {"bare": {"HSE06": ["0", "−1"], "HISS": ["0", "−1"], "TASK": ["0", "−1"], "r²SCAN": ["0", "−1"]}, "passivated": {"HSE06": ["0"], "HISS": ["0"], "r²SCAN": ["0"]}}, "charge_transition_levels_eV": {"bare": {"+1/0": {"HSE06": -0.37, "HISS": -0.36, "TASK": -0.55}, "0/−1": {"HSE06": 0.29, "HISS": 0.59, "TASK": 0.22, "r²SCAN": 0.09}}, "passivated": "No deep level was found."}, "agreement_of_the_functionals": {"spread_of_the_binding_energy_at_mid-gap": "0.18 eV, or 6% of HSE06's binding energy", "all_give_the_reaction_with_the_elements_one_sign": true, "all_give_one_effect_on_the_gap": true}, "bare_at_mid-gap_in_HSE06": [{"charge": "−1", "net_spin_moment_mu_B": 0, "atoms": [{"atom": "Si6", "bonds_angstrom": {"Si16": 2.359, "Ge9": 2.401, "Si5": 2.427}, "bond_angles_degrees": [95.2, 97.5, 101.5], "iao_charge": -0.3, "iao_charge_in_the_clean_stack": 0.09}], "largest_move_of_a_host_atom_angstrom": {"within 5 Å": 0.37, "beyond": 0.04}, "localised_orbitals": [{"eV": -0.1, "spin": "both", "filling": 1.0, "share_on_the_near_atoms": 0.68, "largest_shares": {"Si6": 0.33, "Si5": 0.06, "Si16": 0.05}}], "included_correction_for_periodic_images_eV": -0.03}], "passivated_in_HSE06": [{"charge": "0", "net_spin_moment_mu_B": 0, "atoms": [{"atom": "Si6", "bonds_angstrom": {"H116": 1.474, "Si16": 2.325, "Ge9": 2.366, "Si5": 2.431}, "bond_angles_degrees": [105.3, 105.6, 108.7, 110.2, 111.9, 114.5], "iao_charge": 0.09, "iao_charge_in_the_clean_stack": 0.09}, {"atom": "H116", "bonds_angstrom": {"Si6": 1.474}, "iao_charge": -0.08, "iao_charge_in_the_clean_stack": -0.08}], "distances_across_the_defect_angstrom": {"Si6–H116": 1.47}, "largest_move_of_a_host_atom_angstrom": {"within 5 Å": 0.0, "beyond": 0.0}, "included_correction_for_periodic_images_eV": 0.0, "near_atoms_angstrom": {"H116": [0.23, 0.21, -0.67], "Si6": [-0.23, -0.21, 0.67], "Si16": [-1.04, 1.59, 1.9], "Ge9": [1.62, -1.03, 1.89], "Si5": [-1.86, -2.01, 0.66], "O276": [1.11, -0.57, -2.77], "O213": [-0.76, 1.47, -2.59], "Si131": [-0.41, -0.01, -3.12], "O161": [-1.61, -0.94, -2.6], "O111": [2.36, -2.21, -0.96], "O115": [-2.28, -2.65, -0.8], "O117": [-2.52, 2.52, -0.89], "Si243": [2.44, -1.5, -2.41], "Si257": [-1.91, 2.61, -2.39], "Ge21": [-2.41, 0.27, 3.29], "Ge22": [0.41, -2.5, 3.33], "Si13": [-3.7, -1.07, 1.77], "Si14": [-0.87, -3.78, 1.79], "O180": [1.43, 3.55, -2.13]}}], "hydrogen's_vibrations_in_r²SCAN": {"charge": "0", "stretches_with_only_that_bond's_atoms_moving_per_cm": [{"bond": "Si6–H116", "length_angstrom": 1.476, "with_H": {"harmonic": 2280, "anharmonic_fundamental": 2222}, "with_D": {"harmonic": 1640, "anharmonic_fundamental": 1610}}], "harmonic_modes_of_its_H_with_all_other_atoms_held_per_cm": [582, 607, 2247], "their_zero_point_energy_eV": {"H": 0.213, "D": 0.151}}, "run_times": ["r²SCAN relaxation in our DFT code, 23 runs (288 to 290 atoms): 185 to 1,393 s each on 16 vCPUs (AMD EPYC, Intel Xeon).", "search of the defect's forms with the learned potential PET-MAD, 4 runs (288 to 290 atoms): 218 to 345 s each on 16 vCPUs (AMD EPYC, Intel Xeon).", "r²SCAN single point with a search for lower states in our DFT code, 10 runs (288 to 290 atoms): 249 to 972 s each on 32 vCPUs (AMD EPYC, AMD EPYC 9755, Intel Xeon).", "r²SCAN rough single points on the proposed forms in our DFT code, 6 runs (288 to 290 atoms): 112 to 485 s each on 16 vCPUs (AMD EPYC, Intel Xeon).", "r²SCAN relaxation in our DFT code, 14 runs (288 to 290 atoms): 212 to 785 s each on 32 vCPUs (AMD EPYC, AMD EPYC 9755, Intel Xeon).", "HSE06 relaxation in our DFT code, 4 runs (288 to 289 atoms): 32 to 46 s each on one H200.", "HSE06 single point with a search for lower states in our DFT code, 4 runs (288 to 289 atoms): 74 to 88 s each on one H200.", "HISS single point with a search for lower states in our DFT code, 4 runs (288 to 289 atoms): 98 to 109 s each on one H200.", "TASK single point with a search for lower states in our DFT code, 4 runs (288 to 289 atoms): 223 to 827 s each on 32 vCPUs (AMD EPYC, Intel Xeon).", "relaxations with a learned potential, and not DFT, 7 runs (289 to 290 atoms): 5 to 14 s each on one shared H100.", "HSE06 relaxation in our DFT code, 4 runs (289 to 290 atoms): 326 to 1,599 s each on 32 vCPUs (AMD EPYC, Intel Xeon).", "HSE06 single point with a search for lower states in our DFT code (289 atoms): 2,213 s on 60 vCPUs (AMD EPYC).", "HISS single point with a search for lower states in our DFT code (289 atoms): 2,547 s on 60 vCPUs (Intel Xeon).", "r²SCAN displacements of hydrogen in our DFT code (289 atoms): 1,974 s on 16 vCPUs (Intel Xeon).", "HSE06 relaxation in our DFT code, 8 runs (290 atoms): 25 to 61 s each on one H100.", "HSE06 single point with a search for lower states in our DFT code, 4 runs (290 atoms): 74 to 93 s each on one H100.", "r²SCAN relaxation in our DFT code (290 atoms): 17 s on one H100."]}